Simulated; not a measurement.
{"formula": "Tl4Y3UTe8", "space_group": "R-3m", "property": "relaxed structure and formation energy", "method": {"name": "r²SCAN+rVV10", "program": "dft", "known_error": "On compounds of Pa to Cm in our tests, with or without rVV10, it missed over 50 measured formation enthalpies by 0.07 to 0.08 eV per atom and 147 volumes by 2.2% on average. Its competing phases and elements may have used any of our builds. Put on one zero, their energies agreed within 0.13 meV per atom in nine of ten, but about one magnetic run in fifty ended in another state."}, "notes": ["A learned potential took the relaxation's first steps, and DFT finished it. No distortion of lower symmetry was looked for, except any that an order of spins or orbitals brings, so the crystal may be unstable against one.", "The values with spin–orbit coupling rest on a further run, with no atom moved and the spins started along c. All the others leave it out. With Pa to Cm we haven't tested the coupling's effect on the formation energy against measurement, and it can differ much between functionals and between programs.", "The hull is built from a list of measured and predicted phases of these elements, in the same method. Most of those were relaxed by a learned potential and then loosely by DFT, which in a few left the potential's cell as it was.", "In our tests the cohesive energies of 22 transition metals missed by 0.4 eV per atom on average, and a compound carries its elements' errors in proportion.", "In our tests the cohesive energies of Th to Cm missed by up to 1 eV per atom.", "Without spin–orbit coupling, which lowers free atoms of Tl, Pb, Bi and Po, the cohesive energy is too high.", "A label such as Tl1 counts that element's sites, in the structure's order.", "The formation energy is relative to hcp Tl, hcp Y (ferromagnetic in r²SCAN+rVV10, unlike the real metal; the moments lower that metal by about 40 meV per Y atom), α-U and trigonal Te.", "Our list of phases has no other structure of this formula, so none was compared.", "A partly filled 5f shell has several states in r²SCAN, and a calculation can end in one that is up to 0.1 eV per atom above the lowest, with another gap and another ranking of the magnetic orders.", "The moments on uranium are the spins alone, without the orbital moment, which opposes the spin and is usually as large or larger. The real moments on uranium, and their order, may be quite different, or they may vanish.", "Uranium has no stable isotope, so this crystal is radioactive.", "With moments on an open 5f shell, the gap in r²SCAN+rVV10 was typically one to two thirds of HSE06's in our tests, both without spin–orbit coupling, which may narrow them.", "With spin–orbit coupling a gap in r²SCAN+rVV10 is usually too narrow, so it needn't be nearer the real one than the gap without.", "r²SCAN+rVV10 can choose the wrong magnetic order, or give one to a crystal that really has none."], "caution": "Some of these results are doubtful; see the notes after them.", "structure": {"cell": {"a": 8.883, "c": 24.3}, "sites": [["Tl", "3a", 0, 0, 0], ["Tl", "9e", 0.5, 0, 0], ["Y", "9d", 0.5, 0, 0.5], ["U", "3b", 0, 0, 0.5], ["Te", "6c", 0, 0, 0.2383], ["Te", "18h", 0.1636, 0.8364, 0.0939]], "relaxed_in": "r²SCAN+rVV10", "before_relaxation": {"source": "a calculated one from the Alexandria database", "space_group": "R-3m", "cell": {"a": 8.909, "c": 24.664}, "sites": [["Tl", "3a", 0, 0, 0], ["Tl", "9e", 0.5, 0, 0], ["Y", "9d", 0.5, 0, 0.5], ["U", "3b", 0, 0, 0.5], ["Te", "6c", 0, 0, 0.2377], ["Te", "18h", 0.1652, 0.8348, 0.095]]}}, "values": {"formation_energy_eV_per_atom": -1.14, "energy_above_hull_meV_per_atom": 3, "cohesive_energy_eV_per_atom": 4.17, "band_gap_eV": 0.62, "density_g_per_cm3": 7.03, "volume_Å3_per_atom": 34.59, "magnetic_order": "antiferromagnetic", "kind_of_order_is_decided_in_this_method": true, "net_moment_μB_per_formula_unit": 0.0, "formation_energy_with_spin_orbit_eV_per_atom": -1.093, "band_gap_with_spin_orbit_eV": 0.43, "dimensions_of_bonding": 3, "is_polar": false, "nearest_neighbours_Å": {"Y–Te": 3.1, "U–Te": 3.15, "Tl–Te": 3.4}, "neighbours": {"Tl1": "6 Te at 3.40 Å [TlTe₆ octahedron, angles 80 to 100°]", "Tl2": "6 Te at 3.45 Å [TlTe₆ octahedron, angles 80 to 100°]", "Y": "6 Te at 3.10 Å [YTe₆ octahedron]", "U": "6 Te at 3.15 Å [UTe₆ octahedron]", "Te1": "3 Y at 3.10 Å and 3 Tl at 3.45 Å", "Te2": "2 Y at 3.10 Å, 1 U at 3.15 Å and 3 Tl (1 at 3.40 and 2 at 3.45 Å)"}, "lowest_mixture_of_other_formulas": [{"formula": "TlYTe2", "space_group": "R-3m", "share_of_atoms": 0.75, "formation_energy_eV_per_atom": -1.244, "structure_is_from": "the Materials Project"}, {"formula": "TlUTe2", "space_group": "R-3m", "share_of_atoms": 0.25, "formation_energy_eV_per_atom": -0.839, "structure_is_from": "OQMD"}], "energy_above_that_mixture_meV_per_atom": 3}, "notes_on_the_results": {"notes": ["Through its 6 Te, Tl1 shares edges with 6 Tl and 6 Y, and corners with 6 U. Through its 6 Te, Tl2 shares edges with 6 Tl, 4 Y and 2 U, and corners with 6 Y. Through its 6 Te, Y shares edges with 6 Tl, 4 Y and 2 U, and corners with 6 Tl. Through its 6 Te, U shares edges with 6 Tl and 6 Y, and corners with 6 Tl.", "Whether the band gap is direct is left open, since the calculated cell, of 32 atoms, is nearly 8 copies of a smaller one, whose bands it folds together.", "Spin–orbit coupling changes the gap by at most a third, and on average narrows the direct gaps by under a third of the least one, so the bands are taken not to be inverted by it. Its band edges weren't searched for again with spin–orbit coupling, so its gap with that may be too wide."]}, "run_times": {"relaxation_and_ground_state": ["The learned potential PET-OMat, first guess at the structure, which DFT may not use (16 atoms): 8 s on 4 vCPUs (AMD EPYC).", "r²SCAN+rVV10 single point (16 atoms, 25 k-points, spin-polarised): 4.5 min on 4 vCPUs (Intel Xeon).", "r²SCAN+rVV10 single point, 6 runs (spin-polarised): from 44 s (32 atoms, 32 k-points, light settings) to 4.7 min (16 atoms, 128 k-points) on 16 vCPUs, summing to 9.2 min.", "r²SCAN+rVV10 relaxation, 4 runs (spin-polarised): from 2.8 min (16 atoms, 98 k-points, 2 steps) to 12 min (32 atoms, 49 k-points, 2 steps) on 16 vCPUs (Intel Xeon), summing to 26 min.", "r²SCAN+rVV10 single point (16 atoms, 50 k-points, light settings): 15 s on 4 vCPUs (Intel Xeon).", "r²SCAN+rVV10 relaxation, with its SCF unconverged (16 atoms, 108 k-points, spin-polarised): 4.4 min on 16 vCPUs (Intel Xeon).", "r²SCAN+rVV10 single point with band energies, 3 runs (32 atoms, spin-polarised): from 14 min (49 k-points, bands at 4 k-points) to 16 min (16 k-points, bands at 9 k-points) on 16 vCPUs (Intel Xeon), summing to 44 min.", "r²SCAN+rVV10+SOC single point with band energies (32 atoms, 16 k-points, bands at 9 k-points): 15 min on 16 vCPUs (Intel Xeon).", "Together these used 26 vCPU-hours."]}}